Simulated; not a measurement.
{"formula": "Ba4Bi2O", "space_group": "I4mm", "property": "surface energy and band edges", "of": {"face": "(0 0 1)", "terminations": ["Ba, with Bi at 0.52 Å beneath it as cut", "Ba, with Bi at 0.77 Å beneath it as cut"]}, "method": {"name": "r²SCAN+rVV10 on a slab", "program": "dft"}, "notes": ["Those differ slightly, which adds to the error of any difference between the runs, and can by itself fail a check.", "The cut breaks 7.2 Ba–Bi (3.45 to 3.71 Å) bonds per nm², for the two new faces together.", "The slab's two sides differ, so its energy and stress are their means, and any pair of numbers is in the order of the terminations.", "The slab is bare and stoichiometric. A learned potential (PET-OMat) chose its cut.", "The values leave out spin–orbit coupling.", "The remaining notes are on the crystal's structure and ground state.", "The ground state's two gaps alone don't show whether spin–orbit coupling has inverted the bands.", "Without spin–orbit coupling, the gap in r²SCAN+rVV10 of a compound of Pb, Bi or Po can be far wider than the real one, as it is in PbTe and Bi₂Te₃.", "With spin–orbit coupling a gap in r²SCAN+rVV10 is usually too narrow, unless the bands are inverted, so it needn't be nearer the real one than the gap without."], "caution": "Some of these results are doubtful; see the notes after them.", "structure": {"cell": {"a": 5.26, "c": 18.766}, "sites": [["Ba", "2a", 0, 0, 0], ["Ba", "2a", 0, 0, 0.3436], ["Ba", "4b", 0, 0.5, 0.1632], ["Bi", "2a", 0, 0, 0.5276], ["Bi", "2a", 0, 0, 0.8023], ["O", "2a", 0, 0, 0.144]], "relaxed_in": "r²SCAN+rVV10", "starting_structure": "a calculated one from the Materials Project", "slab": {"atoms": 21, "thickness_A": 28.1, "surface_cell": {"a": 5.26, "b": 5.26, "gamma": 90.0}}}, "values": {"mean_surface_energy_J_per_m2": null, "ionisation_energy_eV": null, "electron_affinity_eV": null}, "ground_state": {"method": "r²SCAN+rVV10", "program": "dft", "energy_above_hull_meV_per_atom": 0, "magnetic_order": "none"}, "notes_on_the_results": {"notes": ["As cut, the slab seems to have an electric field inside, from a polar cut or from charge that passes between its sides, and it wasn't relaxed. Another termination of this face needn't have one. Such a field tilts a slab's levels, and makes its energy depend on its thickness. So its figures are unreliable, and none is given as a value."], "on_the_method": {"known_error": "None applies, since it gives no value."}}, "run_times": {"this_property": ["The learned potential PET-OMat, first guess at the structure, which DFT may not use (7 atoms): 7 s on 4 vCPUs (Intel Xeon).", "The learned potential PET-OMat, screening and relaxations of candidate slabs, 5 runs (at most 128 atoms): from 43 s (1 face) to 2.2 min (13 faces) on 16 vCPUs (AMD EPYC), summing to 5.6 min.", "r²SCAN+rVV10 single point, 25 runs: from 11 s (14 atoms, 81 k-points) to 13 min (84 atoms, 30 k-points, cell with vacuum) on 16 vCPUs (AMD EPYC), summing to 50 min.", "r²SCAN+rVV10 single point, 6 runs: from 14 s (7 atoms, 144 k-points) to 54 s (7 atoms, 120 k-points) on 4 vCPUs, summing to 3.3 min.", "r²SCAN+rVV10 single point (21 atoms, 121 k-points, cell with vacuum): 75 s on 16 vCPUs (AMD EPYC).", "r²SCAN+rVV10 relaxation in a fixed cell, 7 runs (cell with vacuum): from 32 s (28 atoms, 9 k-points, 5 steps) to 2.7 min (42 atoms, 21 k-points, 7 steps) on 16 vCPUs (AMD EPYC), summing to 11 min.", "r²SCAN+rVV10 single point with band energies, 3 runs (cell with vacuum): from 1.8 min (42 atoms, 12 k-points, bands at 17 k-points) to 5.5 min (84 atoms, 6 k-points, bands at 12 k-points) on 16 vCPUs (AMD EPYC), summing to 12 min.", "r²SCAN+rVV10 single point with band energies, 2 runs (7 atoms, bands at 1 k-point): 12 s (64 k-points) and 15 s (75 k-points) on 4 vCPUs.", "HSE06 single point with band energies (7 atoms, 75 k-points, bands at 1 k-point): 18 s on 16 vCPUs (AMD EPYC).", "HSE06 single point, 2 runs (28 atoms, cell with vacuum): 16 min (6 k-points) and 39 min (8 k-points) on 16 vCPUs (AMD EPYC).", "HSE06 single point (56 atoms, 4 k-points, cell with vacuum): 43 min on 32 vCPUs (AMD EPYC).", "Together these used 59 vCPU-hours.", "These runs were for 7 cuts of its faces together."]}}